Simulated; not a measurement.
{"formula": "Mg3Ti4(PO4)6", "space_group": "P-1", "property": "electric field gradients and quadrupole couplings", "method": {"name": "r²SCAN+U (U = 1.4 eV on Ti)", "program": "dft", "known_error": "In our tests on 74 crystals, none a known magnet or with a U, 83 quadrupole couplings lay typically 10% from the measured ones, but small ones can be far off, and in four salts with nearly degenerate d orbitals Fe's Mössbauer splittings were mostly 1.6 to 3 times too large."}, "notes": ["The gradients are for atoms at rest. Vzz is the tensor's principal value of largest size. A coupling is the size of eQVzz/h, for the isotope's tabulated quadrupole moment Q (Stone, IAEA, INDC(NDS)-0833, 2021). A site's number counts its element's sites in the structure's order.", "The gradients are those of the magnetic state, whose order, uneven filling of the orbitals or slight distortion can give a site a gradient or an asymmetry that the structure's symmetry forbids. Where it makes a site's atoms differ, the largest is given. An NQR line leaves out the hyperfine field of that order, which would split it.", "The remaining notes are on the crystal's structure and ground state.", "r²SCAN+U can choose the wrong magnetic order, or give one to a crystal that really has none.", "A U can give moments to a compound with one d electron that really has none, as it does the metal SrVO₃, and VO₂, whose ions really pair."], "caution": "Some of these results are doubtful; see the notes after them.", "structure": {"cell": {"a": 6.426, "b": 7.995, "c": 9.346, "alpha": 104.78, "beta": 109.56, "gamma": 100.52}, "sites": [["Mg", "1a", 0, 0, 0], ["Mg", "2i", 0.2789, 0.8105, 0.2846], ["Ti", "2i", 0.0559, 0.723, 0.5258], ["Ti", "2i", 0.3984, 0.4609, 0.1261], ["P", "2i", 0.0807, 0.5854, 0.8328], ["P", "2i", 0.2325, 0.1453, 0.7746], ["P", "2i", 0.3887, 0.2211, 0.3692], ["O", "2i", 0.0199, 0.1873, 0.667], ["O", "2i", 0.0567, 0.5392, 0.6541], ["O", "2i", 0.0941, 0.7766, 0.9128], ["O", "2i", 0.1289, 0.5455, 0.1666], ["O", "2i", 0.2111, 0.9464, 0.7057], ["O", "2i", 0.2365, 0.1915, 0.9463], ["O", "2i", 0.2445, 0.2769, 0.4603], ["O", "2i", 0.2622, 0.0357, 0.2336], ["O", "2i", 0.3021, 0.5359, 0.9199], ["O", "2i", 0.3836, 0.7858, 0.507], ["O", "2i", 0.454, 0.359, 0.2909], ["O", "2i", 0.4562, 0.2572, 0.7735]], "relaxed_in": "r²SCAN+U (U = 1.4 eV on Ti)", "starting_structure": "a calculated one from the Materials Project"}, "values": {"sites": {"Mg1": {"Vzz_1e21_V_per_m2": -1.35, "asymmetry": 0.55, "isotope": "25Mg", "quadrupole_coupling_size_MHz": 6.51, "highest_NQR_line_MHz": 1.86}, "Mg2": {"Vzz_1e21_V_per_m2": -1.88, "asymmetry": 0.93, "isotope": "25Mg", "quadrupole_coupling_size_MHz": 9.04, "highest_NQR_line_MHz": 2.42}, "Ti1": {"Vzz_1e21_V_per_m2": 7.65, "asymmetry": 0.48, "Vzz_axis": "at 16° to its shortest bond (to O)", "isotope": "49Ti", "quadrupole_coupling_size_MHz": 45.7, "highest_NQR_line_MHz": 9.55}, "Ti2": {"Vzz_1e21_V_per_m2": 3.77, "asymmetry": 0.41, "Vzz_axis": "at 25° to its shortest bond (to O)", "isotope": "49Ti", "quadrupole_coupling_size_MHz": 22.5, "highest_NQR_line_MHz": 4.74}, "P1": {"Vzz_1e21_V_per_m2": -3.13, "asymmetry": 0.26}, "P2": {"Vzz_1e21_V_per_m2": -1.06, "asymmetry": 0.4}, "P3": {"Vzz_1e21_V_per_m2": -1.54, "asymmetry": 0.71}, "O1": {"Vzz_1e21_V_per_m2": 9.34, "asymmetry": 0.27, "isotope": "17O", "quadrupole_coupling_size_MHz": 5.78, "highest_NQR_line_MHz": 1.71}, "O2": {"Vzz_1e21_V_per_m2": 9.48, "asymmetry": 0.56, "isotope": "17O", "quadrupole_coupling_size_MHz": 5.87, "highest_NQR_line_MHz": 1.67}, "O3": {"Vzz_1e21_V_per_m2": 9.18, "asymmetry": 0.16, "isotope": "17O", "quadrupole_coupling_size_MHz": 5.68, "highest_NQR_line_MHz": 1.7}, "O4": {"Vzz_1e21_V_per_m2": 9.26, "asymmetry": 0.43, "isotope": "17O", "quadrupole_coupling_size_MHz": 5.73, "highest_NQR_line_MHz": 1.66}, "O5": {"Vzz_1e21_V_per_m2": 9.39, "asymmetry": 0.23, "isotope": "17O", "quadrupole_coupling_size_MHz": 5.81, "highest_NQR_line_MHz": 1.73}, "O6": {"Vzz_1e21_V_per_m2": 9.08, "asymmetry": 0.59, "isotope": "17O", "quadrupole_coupling_size_MHz": 5.62, "highest_NQR_line_MHz": 1.59}, "O7": {"Vzz_1e21_V_per_m2": 9.54, "asymmetry": 0.17, "isotope": "17O", "quadrupole_coupling_size_MHz": 5.9, "highest_NQR_line_MHz": 1.76}, "O8": {"Vzz_1e21_V_per_m2": 8.77, "asymmetry": 0.6, "isotope": "17O", "quadrupole_coupling_size_MHz": 5.43, "highest_NQR_line_MHz": 1.53}, "O9": {"Vzz_1e21_V_per_m2": 10.0, "asymmetry": 0.61, "isotope": "17O", "quadrupole_coupling_size_MHz": 6.22, "highest_NQR_line_MHz": 1.76}, "O10": {"Vzz_1e21_V_per_m2": 8.8, "asymmetry": 0.52, "isotope": "17O", "quadrupole_coupling_size_MHz": 5.45, "highest_NQR_line_MHz": 1.56}, "O11": {"Vzz_1e21_V_per_m2": 8.91, "asymmetry": 0.13, "isotope": "17O", "quadrupole_coupling_size_MHz": 5.51, "highest_NQR_line_MHz": 1.65}, "O12": {"Vzz_1e21_V_per_m2": 9.46, "asymmetry": 0.5, "isotope": "17O", "quadrupole_coupling_size_MHz": 5.85, "highest_NQR_line_MHz": 1.68}}}, "ground_state": {"method": "r²SCAN+U", "program": "dft", "energy_above_hull_meV_per_atom": 3, "magnetic_order": "ferromagnetic", "kind_of_order_is_decided_in_this_method": false}, "notes_on_the_results": {"notes": ["Where the asymmetry is near 1, Vzz's sign and axis say little.", "The remaining notes are on the crystal's structure and ground state.", "The magnetic order is undecided, since the lowest states are too close to rank with confidence.", "The electrons with a U may settle in several states, and this is the lowest that a search found in this cell."]}, "run_times": {"this_property": ["r²SCAN+U single point with electric field gradients (37 atoms, 96 k-points, spin-polarised): 69 s on 16 vCPUs (AMD EPYC)."]}}